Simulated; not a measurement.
{"formula": "PbGaPuO5", "space_group": "C2/c", "property": "Bader charges", "method": {"name": "r²SCAN+U (U = 1 eV on Pu), with Bader's analysis of the density", "program": "our DFT code", "known_error": "In our tests on over 100 crystals, our DFT code's and VASP's mean charges of an element differed by 0.01 e in the median, and by about 0.3 e at most, in perchlorates, where our DFT code's match a calculation with all the electrons."}, "notes": ["Sites are numbered by element in the order of the structure's list, and are given only where an element's atoms differ by 0.05 e or more.", "A Bader charge is not an oxidation state: in a salt it's usually smaller, and in an alloy it also counts how the atoms share the space.", "Our own script averages the atoms' charges, and gives any maximum of the density on a bond between two like atoms of a non-metal or metalloid to those atoms.", "The values leave out spin–orbit coupling.", "The remaining notes are on the crystal's structure and ground state.", "r²SCAN+U can choose the wrong magnetic order, or give one to a crystal that really has none."], "caution": "The crystal's structure or ground state is in some doubt; see the notes after the results.", "structure": {"cell": {"a": 7.095, "b": 9.642, "c": 7.83, "beta": 113.88}, "sites": [["Pb", "4e", 0, 0.3326, 0.25], ["Ga", "4e", 0, 0.6845, 0.25], ["Pu", "4a", 0, 0, 0], ["O", "4e", 0, 0.0804, 0.25], ["O", "8f", 0.1061, 0.2059, 0.6159], ["O", "8f", 0.1891, 0.4374, 0.9145]], "relaxed_in": "r²SCAN+U (U = 1 eV on Pu)", "starting_structure": "a calculated one from the Alexandria database"}, "values": {"mean_charges_e": {"Pb": 1.47, "Ga": 1.93, "Pu": 2.66, "O": -1.21}, "charges_of_unlike_sites_e": {"O1": -1.13, "O2": -1.24, "O3": -1.22}, "mean_basin_volumes_Å3": {"Pb": 22.3, "Ga": 9.2, "Pu": 14.6, "O": 15.3}}, "ground_state": {"method": "r²SCAN+U", "program": "our DFT code", "energy_above_hull_meV_per_atom": 117, "magnetic_order": "ferromagnetic"}, "notes_on_the_results": {"notes": ["The remaining notes are on the crystal's structure and ground state.", "The ground state's moments on plutonium are the spins alone, without the orbital moments that spin–orbit coupling brings. The real moments on plutonium, and their order, may be quite different, or they may vanish."]}, "run_times": {"this_property": ["Our DFT code, r²SCAN+U single point with Bader charges (16 atoms, 240 k-points, spin-polarised): 74 s on 16 vCPUs (Intel Xeon)."]}}